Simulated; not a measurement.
{"formula": "K5As3O10", "space_group": "P2_12_12_1", "property": "orbital make-up of the electronic states", "method": {"name": "r²SCAN, with Löwdin's projections of the states", "program": "our DFT code", "known_error": "In our tests on 61 crystals, our DFT code and VASP agreed within 0.05 eV on a centre and 1 point on a share nine times in ten, but another choice of orbitals often changes a share by 10 to 60% of itself, and typically moves a centre by 0.1 eV, or by 0.3 for an early metal's d and 0.7 for a metal's p."}, "notes": ["Our DFT code projects the states on free atoms' orbitals, made orthogonal by Löwdin's method, and our own script averages over energy, so counts and shares are approximate.", "A shell's centre is the mean energy of the middle 80% of its filled states, over all its element's atoms, and its marks are the means around their 10% and 90% points. Its count includes its share of the bonds, so a formally empty shell has one too.", "What a shell has below the lowest energy that is counted, as in the 2s bands of N, O and F, is left out, so its count can be short.", "Energies are from the valence-band top, and states are counted down to −12 eV, or −17 for K 3p and As 4s. A shell may have gaps between its marks, so its centre is a mean and needn't be a level. Weight in a distant band can pull a mark far out, and the centre too.", "The shares of the highest filled and the lowest empty state are means over any states that are degenerate with them. Those within 0.3 eV can differ, since a flatter band nearby can outweigh that state.", "The remaining notes are on the crystal's structure and ground state.", "The gap in r²SCAN is typically 20 to 30% too narrow, by our tests."], "caution": "Some of these results are doubtful; see the notes after them.", "values": {"filled_shells": {"K 3p": {"electrons_per_atom": 6.0, "centre_eV": -11.22, "lower_mark_eV": -11.5, "upper_mark_eV": -10.9}, "As 4s": {"electrons_per_atom": 0.5, "centre_eV": -7.89, "lower_mark_eV": -9.6, "upper_mark_eV": -5.7}, "As 4p": {"electrons_per_atom": 1.3, "centre_eV": -4.15, "lower_mark_eV": -7.3, "upper_mark_eV": -2.1}, "O 2p": {"electrons_per_atom": 5.0, "centre_eV": -1.88, "lower_mark_eV": -5.4, "upper_mark_eV": -0.3}}, "shares_within_0.3_eV_of_the_valence_band_top_percent": {"O 2p": 98, "the rest": 2}, "shares_within_0.3_eV_of_the_conduction_band_bottom_percent": {"O 2p": 22, "As 4s": 16, "As 4p": 1, "the rest": 61}, "shares_of_the_highest_filled_state_percent": {"O 2p": 98, "the rest": 2}, "shares_of_the_lowest_empty_state_percent": {"O 2p": 19, "As 4s": 14, "As 4p": 1, "the rest": 66}}, "structure": {"cell": {"a": 7.959, "b": 7.98, "c": 19.224}, "sites": [["K", "4a", 0.0098, 0.2411, 0.1274], ["K", "4a", 0.2014, 0.4956, 0.7806], ["K", "4a", 0.2215, 0.5245, 0.9852], ["K", "4a", 0.2468, 0.0135, 0.7561], ["K", "4a", 0.2494, -0.0001, 0.0013], ["As", "4a", 0.018, 0.7336, 0.1441], ["As", "4a", 0.0285, 0.7226, 0.6024], ["As", "4a", 0.0774, 0.3209, 0.6254], ["O", "4a", 0.0016, 0.2693, 0.7024], ["O", "4a", 0.0277, 0.784, 0.9466], ["O", "4a", 0.0319, 0.7165, 0.5153], ["O", "4a", 0.0383, 0.7097, 0.2304], ["O", "4a", 0.0442, 0.0617, 0.3967], ["O", "4a", 0.0758, 0.4123, 0.3777], ["O", "4a", 0.1397, 0.5334, 0.631], ["O", "4a", 0.1543, 0.8689, 0.6349], ["O", "4a", 0.166, 0.217, 0.8661], ["O", "4a", 0.2281, 0.7729, 0.1101]], "relaxed_in": "r²SCAN", "starting_structure": "a calculated one from the Materials Project"}, "ground_state": {"method": "r²SCAN", "program": "our DFT code", "energy_above_hull_meV_per_atom": 0, "magnetic_order": "none"}, "notes_on_the_results": {"notes": ["The highest energy at which K 3p holds most of the states is −10.84 eV, and the next band begins 1.20 eV above that.", "The rest of the states lies in shells that aren't named, such as most elements' outer s, or in no orbital, as between the atoms. At the conduction-band bottom it is so large that the named shells are a poor description. Most metals' empty p shells aren't projected on, so their neighbours' counts and shares take in part of that weight."]}, "run_times": {"this_property": ["Our DFT code, r²SCAN single point with density of states (72 atoms, 48 k-points, 147-point k-mesh for the density of states): 13 min on 16 vCPUs (Intel Xeon)."]}}